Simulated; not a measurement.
{"material": "amorphous SiO₂/largely crystalline HfO₂ with an oxide layer of 75% Al and 25% Sn", "family": "dipole layers between amorphous silica and largely crystalline hafnia", "design": {"dopant": "Sn", "codopant": "Al", "share": 75}, "added_cations_1e14_per_cm2": {"Al": 5.44, "Sn": 1.81}, "method": "Learned potentials made this structure. NEP89 quenched the two films, and PET-MAD relaxed them, and then, with every mass set to 25 u, melted the middle of the stack at 5000 K, held it at 3200 K for 4.5 ps, cooled it to 1400 K in 9 ps and then to 100 K, and relaxed it. r²SCAN at 500 eV (PAW, Γ point, dipole correction) then relaxed it for up to 12 steps, towards 0.12 eV/Å. Atoms tagged 0 stayed where the potentials put them, and those tagged 2 moved as one body. The undoped stacks' and crystalline oxides' values were calculated beforehand in the DFT code, with the same PAW files. A threshold shift is the vacuum step of a blank, which is the same stack with a layer of HfO₂, less this stack's.", "check_against_measurements": "This method missed its check: for six elements, differences between mean shifts were 0.32 V off, where 0.25 was allowed and predicting no change gives 0.44. That supports a large change's direction, and not its size. The other quantities are unchecked. Measured with Al alone, in other stacks: +40 mV for each 10¹⁴/cm² (Suarez-Segovia et al., IEEE Electron Device Letters), and +0.12 V for 0.56 nm of its oxide (Zheng et al., IEEE Transactions on Electron Devices, 2022). No measured shift was compared for Sn.", "limits": "There is no silicon channel, gate metal or fixed charge, and the layer was put at the interface by hand. The potentials have no explicit long-range electrostatics. PET-MAD's energies favour large dipoles more than r²SCAN's do, so it probably exaggerates differences between layers. The slab's free faces can set its gap. The melt's height is fixed by an assumed volume for each oxide, which the added thickness mostly repeats.", "note": "This is one small glass. Its step scatters from glass to glass by 0.6 to 1.2 V, depending on the layer, so only the mean of many is a prediction. A state's shares are as the DFT code divides it among the atoms, and another division would give other shares.", "zero_of_the_shifts": "The blank only adds HfO₂ to HfO₂, which should shift nothing, yet its vacuum step lies 0.26 ± 0.05 V from that of the stack with no layer, for an unknown cause. So the zero of these shifts is unsure by about that much, and those from the blank were mostly more negative than the measured ones. This layer's mean shift is negative from the blank and positive from the stack with no layer, so the calculation doesn't show which way it moves a threshold.", "threshold_shift_of_all_cells_V": {"mean": -0.05, "standard_error": 0.076, "cells": 117, "mean_from_the_stack_with_no_layer": 0.253}, "r2SCAN": {"vacuum_step_hafnia_less_silica_eV": -2.991, "slab_gap_eV": 3.677, "highest_filled_state_shares": {"O": 0.96, "Si": 0.03, "Hf": 0.0, "Al": 0.01, "Sn": 0.0}, "lowest_empty_state_shares": {"O": 0.4, "Si": 0.0, "Hf": 0.6, "Al": 0.0, "Sn": 0.0}, "threshold_shift_V": 1.347, "largest_force_left_eV_per_angstrom": 0.11, "dopants": {"Al": {"effective_coordination_number": 4.01, "oxygen_bond_angstrom": 1.782, "share_of_its_oxygens_on_Si": 0.5, "share_of_its_oxygens_on_Hf": 0.5}, "Sn": {"effective_coordination_number": 3.88, "oxygen_bond_angstrom": 1.939, "share_of_its_oxygens_on_Si": 0.75, "share_of_its_oxygens_on_Hf": 0.0}}, "Si_O_Si_bridges": 37, "oxygens_on_one_Si": 22, "O_O_bonds": 0}, "structure_from_the_learned_potentials": {"cell_angstrom": [10.5, 10.5, 28.0], "elements": "O Si Si O O Si Si O O Si O O Si O O O O O Si O O O O O O O O O Si O O Si O O O Si Si O O O Si O O O Si O O Si O O Si Si Si O Si O O O O Si O O Si Si Si O Si Si O O O O O O Hf O Hf Hf O O O O Hf Hf O Hf O O O O O O Hf Hf O O Hf Hf O O Hf O O Hf Hf O O O O Hf Hf O O Hf O O Hf O O O O O Hf O O Hf O Hf O Hf O O O O Hf O O O Hf O O O O Hf O O O Al Al Sn O Al O O Al Sn Al O O O Al O O O O", "tags": "011101000001011010001111010101010000000011110111101000111001010111011001112211222121221112221211221122122221111211211122121212111222221211221121111111111111111111111", "positions_angstrom": [[0.079, 10.281, 7.355], [6.846, 5.717, 15.252], [7.416, 5.46, 10.854], [0.674, 3.493, 9.433], [1.404, 2.57, 7.151], [7.08, 3.243, 8.872], [5.028, 10.358, 6.719], [2.867, 2.865, 5.041], [10.083, 4.404, 7.375], [9.795, 4.608, 5.763], [2.537, 8.238, 8.123], [8.078, 4.517, 11.97], [1.362, 2.436, 5.53], [6.225, 10.351, 10.717], [3.632, 9.851, 10.303], [9.0, 10.304, 5.196], [8.379, 6.734, 10.575], [5.268, 10.115, 8.298], [1.043, 3.939, 7.951], [8.203, 4.44, 5.412], [8.504, 9.377, 9.117], [5.921, 5.932, 11.339], [0.521, 8.801, 9.823], [1.978, 9.951, 12.953], [4.459, 1.349, 6.416], [3.996, 0.086, 15.441], [0.972, 0.906, 5.139], [5.303, 7.93, 9.816], [0.024, 10.211, 5.718], [1.764, 4.713, 11.604], [4.045, 9.175, 6.186], [6.184, 1.402, 11.247], [6.815, 3.069, 7.195], [0.403, 8.743, 5.196], [2.076, 5.134, 7.556], [9.358, 0.05, 8.407], [3.682, 5.298, 7.778], [0.218, 3.483, 5.003], [10.279, 6.094, 5.314], [7.656, 1.917, 5.076], [4.722, 6.534, 10.445], [1.008, 7.188, 12.236], [6.414, 5.15, 16.79], [1.974, 2.839, 13.322], [0.621, 7.326, 5.936], [4.169, 5.48, 9.309], [8.579, 2.881, 9.367], [5.13, 9.538, 9.792], [10.35, 2.727, 11.591], [2.228, 7.192, 5.726], [1.698, 6.88, 15.355], [4.264, 2.882, 5.887], [7.805, 0.562, 5.941], [8.265, 0.832, 7.486], [10.26, 2.299, 15.636], [6.084, 2.321, 9.862], [7.022, 4.784, 9.379], [6.435, 10.212, 5.937], [4.238, 3.925, 7.144], [1.888, 6.279, 11.273], [4.31, 6.599, 7.025], [1.379, 6.422, 9.728], [3.308, 7.849, 6.735], [1.448, 3.159, 11.834], [1.153, 7.74, 8.804], [10.091, 0.946, 9.571], [7.058, 3.302, 5.624], [9.993, 2.499, 10.0], [0.804, 8.238, 14.82], [5.545, 3.432, 5.008], [0.199, 7.421, 7.521], [9.262, 2.804, 14.475], [9.562, 7.395, 19.271], [1.144, 3.177, 15.851], [4.178, 3.804, 21.471], [0.296, 3.807, 22.946], [5.908, 9.023, 18.831], [3.045, 7.323, 17.838], [5.593, 5.559, 20.989], [3.064, 5.554, 21.183], [2.738, 0.303, 22.994], [6.154, 1.637, 14.692], [6.841, 2.053, 22.572], [0.264, 5.648, 18.796], [8.315, 5.554, 21.184], [6.842, 9.053, 22.572], [3.871, 5.523, 17.674], [10.124, 0.337, 19.277], [5.574, 9.35, 13.814], [7.987, 7.303, 22.996], [5.547, 3.807, 22.944], [5.591, 2.057, 20.986], [3.154, 3.566, 17.633], [1.593, 9.052, 22.573], [4.649, 2.032, 17.326], [9.096, 5.407, 17.647], [1.592, 5.553, 22.574], [4.179, 7.304, 21.473], [4.337, 8.915, 17.466], [6.98, 3.936, 19.202], [1.592, 2.053, 22.572], [0.296, 0.307, 22.945], [2.307, 2.14, 10.879], [9.43, 3.804, 21.472], [9.428, 7.306, 21.472], [0.296, 7.309, 22.948], [0.342, 2.058, 20.988], [9.665, 2.564, 17.216], [2.138, 1.696, 18.021], [8.297, 7.345, 17.272], [5.676, 5.488, 18.845], [3.065, 9.053, 21.184], [1.523, 4.081, 18.69], [5.129, 8.41, 15.407], [7.988, 0.303, 22.994], [9.62, 3.765, 19.396], [5.812, 3.093, 15.804], [6.943, 4.262, 14.467], [2.737, 7.301, 22.996], [3.064, 2.056, 21.183], [6.937, 7.152, 18.84], [8.314, 9.055, 21.184], [3.444, 0.28, 17.346], [2.738, 3.803, 22.997], [4.456, 7.3, 19.383], [9.428, 0.305, 21.471], [6.953, 0.205, 18.922], [6.02, 1.969, 18.906], [7.137, 2.592, 17.232], [4.177, 0.305, 21.471], [5.546, 0.308, 22.944], [0.343, 5.559, 20.989], [8.314, 2.055, 21.182], [5.546, 7.307, 22.947], [0.313, 8.961, 18.896], [0.343, 9.057, 20.988], [7.301, 1.939, 12.243], [9.713, 8.814, 17.11], [6.843, 5.553, 22.573], [5.593, 9.057, 20.989], [6.701, 8.584, 16.78], [4.408, 3.681, 19.29], [7.988, 3.803, 22.996], [0.371, 2.188, 18.844], [1.804, 5.586, 14.463], [4.766, 1.215, 12.326], [0.115, 0.697, 15.593], [2.216, 3.892, 14.666], [0.744, 8.718, 12.971], [9.248, 8.457, 10.69], [5.641, 6.63, 14.743], [8.353, 3.769, 17.98], [3.433, 6.784, 11.39], [4.4, 0.262, 19.242], [8.064, 3.257, 13.194], [2.925, 0.499, 11.666], [5.094, 0.486, 14.015], [1.696, 9.488, 17.372], [1.609, 7.347, 19.223], [8.188, 6.574, 15.44], [0.41, 9.568, 16.019], [1.216, 6.498, 16.903], [3.162, 7.552, 15.704], [9.65, 9.183, 12.435], [3.758, 3.694, 15.616]]}, "structure_after_r2SCAN": {"cell_angstrom": [10.5, 10.5, 28.0], "elements": "O Si Si O O Si Si O O Si O O Si O O O O O Si O O O O O O O O O Si O O Si O O O Si Si O O O Si O O O Si O O Si O O Si Si Si O Si O O O O Si O O Si Si Si O Si Si O O O O O O Hf O Hf Hf O O O O Hf Hf O Hf O O O O O O Hf Hf O O Hf Hf O O Hf O O Hf Hf O O O O Hf Hf O O Hf O O Hf O O O O O Hf O O Hf O Hf O Hf O O O O Hf O O O Hf O O O O Hf O O O Al Al Sn O Al O O Al Sn Al O O O Al O O O O", "tags": "011101000001011010001111010101010000000011110111101000111001010111011001112211222121221112221211221122122221111211211122121212111222221211221121111111111111111111111", "positions_angstrom": [[0.079, 10.281, 7.355], [6.524, 5.754, 15.054], [7.343, 5.468, 10.788], [0.612, 3.52, 9.429], [1.404, 2.57, 7.151], [7.018, 3.23, 8.848], [5.028, 10.358, 6.719], [2.867, 2.865, 5.041], [10.083, 4.404, 7.375], [9.795, 4.608, 5.763], [2.537, 8.238, 8.123], [8.023, 4.541, 11.9], [1.362, 2.436, 5.53], [6.13, 10.34, 10.719], [3.538, 9.814, 10.212], [9.0, 10.304, 5.196], [8.317, 6.718, 10.465], [5.268, 10.115, 8.298], [1.043, 3.939, 7.951], [8.203, 4.44, 5.412], [8.457, 9.392, 9.081], [5.869, 5.936, 11.332], [0.479, 8.803, 9.813], [1.853, 9.96, 12.812], [4.459, 1.349, 6.416], [3.716, 0.111, 15.26], [0.972, 0.906, 5.139], [5.245, 7.921, 9.816], [0.024, 10.211, 5.718], [1.719, 4.716, 11.588], [4.045, 9.175, 6.186], [6.042, 1.407, 11.178], [6.815, 3.069, 7.195], [0.403, 8.743, 5.196], [2.076, 5.134, 7.556], [9.358, 0.05, 8.407], [3.682, 5.298, 7.778], [0.218, 3.483, 5.003], [10.279, 6.094, 5.314], [7.656, 1.917, 5.076], [4.66, 6.537, 10.45], [0.925, 7.186, 12.196], [6.088, 5.199, 16.605], [1.877, 2.787, 13.218], [0.621, 7.326, 5.936], [4.121, 5.477, 9.324], [8.5, 2.86, 9.382], [5.066, 9.524, 9.767], [10.282, 2.725, 11.555], [2.228, 7.192, 5.726], [1.37, 6.894, 15.19], [4.264, 2.882, 5.887], [7.805, 0.562, 5.941], [8.265, 0.832, 7.486], [10.03, 2.345, 15.494], [5.984, 2.308, 9.792], [6.935, 4.771, 9.342], [6.435, 10.212, 5.937], [4.238, 3.925, 7.144], [1.839, 6.283, 11.254], [4.31, 6.599, 7.025], [1.361, 6.431, 9.711], [3.308, 7.849, 6.735], [1.374, 3.156, 11.73], [1.146, 7.752, 8.791], [10.082, 0.954, 9.565], [7.058, 3.302, 5.624], [9.933, 2.508, 9.969], [0.523, 8.275, 14.671], [5.545, 3.432, 5.008], [0.199, 7.421, 7.521], [9.056, 2.876, 14.343], [9.198, 7.439, 19.073], [0.929, 3.206, 15.722], [3.815, 3.844, 21.276], [-0.067, 3.847, 22.75], [5.553, 9.059, 18.642], [2.695, 7.374, 17.669], [5.231, 5.599, 20.793], [2.701, 5.594, 20.988], [2.375, 0.343, 22.798], [5.879, 1.656, 14.573], [6.479, 2.093, 22.376], [-0.08, 5.684, 18.595], [7.952, 5.594, 20.988], [6.48, 9.093, 22.376], [3.514, 5.566, 17.521], [9.769, 0.372, 19.09], [5.321, 9.366, 13.656], [7.624, 7.342, 22.8], [5.184, 3.847, 22.748], [5.228, 2.097, 20.791], [2.798, 3.598, 17.438], [1.23, 9.092, 22.378], [4.319, 2.072, 17.136], [8.75, 5.445, 17.454], [1.23, 5.593, 22.378], [3.816, 7.344, 21.277], [3.996, 8.955, 17.275], [6.633, 3.989, 19.021], [1.23, 2.093, 22.376], [-0.066, 0.347, 22.749], [2.237, 2.166, 10.749], [9.067, 3.844, 21.276], [9.066, 7.346, 21.276], [-0.067, 7.348, 22.752], [-0.021, 2.098, 20.792], [9.376, 2.622, 17.034], [1.809, 1.719, 17.874], [7.946, 7.39, 17.073], [5.337, 5.53, 18.648], [2.702, 9.093, 20.988], [1.169, 4.117, 18.508], [4.798, 8.432, 15.217], [7.625, 0.343, 22.799], [9.265, 3.793, 19.209], [5.514, 3.128, 15.636], [6.669, 4.29, 14.3], [2.374, 7.341, 22.801], [2.701, 2.096, 20.987], [6.581, 7.185, 18.652], [7.951, 9.095, 20.988], [3.108, 0.316, 17.146], [2.376, 3.843, 22.802], [4.102, 7.363, 19.199], [9.065, 0.345, 21.275], [6.587, 0.245, 18.749], [5.668, 2.016, 18.721], [6.83, 2.619, 17.076], [3.815, 0.345, 21.275], [5.183, 0.348, 22.749], [-0.019, 5.598, 20.794], [7.952, 2.095, 20.986], [5.183, 7.347, 22.752], [-0.048, 8.996, 18.698], [-0.02, 9.097, 20.792], [7.122, 1.968, 12.197], [9.373, 8.85, 16.904], [6.48, 5.593, 22.378], [5.23, 9.097, 20.793], [6.351, 8.617, 16.601], [4.055, 3.703, 19.102], [7.626, 3.843, 22.8], [0.041, 2.218, 18.666], [1.484, 5.579, 14.337], [4.589, 1.238, 12.194], [-0.124, 0.747, 15.446], [1.982, 3.916, 14.501], [0.609, 8.742, 12.839], [9.173, 8.43, 10.609], [5.301, 6.646, 14.559], [8.022, 3.808, 17.801], [3.382, 6.787, 11.414], [4.039, 0.294, 19.05], [7.857, 3.303, 13.096], [2.773, 0.492, 11.494], [4.852, 0.503, 13.865], [1.364, 9.51, 17.2], [1.248, 7.389, 19.049], [7.854, 6.63, 15.246], [0.091, 9.6, 15.839], [0.864, 6.532, 16.737], [2.834, 7.558, 15.541], [9.506, 9.182, 12.348], [3.498, 3.773, 15.463]]}, "run_times": ["melt and quench of 2 cells with the learned potential PET-MAD, 64 runs (165 atoms): 2,051 to 6,573 s each on 4 vCPUs (AMD EPYC, Intel Xeon).", "r²SCAN relaxation, 127 runs (165 atoms): 98 to 1,062 s each on 16 vCPUs (AMD EPYC, Intel Xeon).", "HSE06 single point, 3 runs (165 atoms): 389 to 684 s each on 16 vCPUs (AMD EPYC)."]}